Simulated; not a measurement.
{"material": "amorphous Zr₅₅Ta₃₁Nb₇Ti₇ oxide", "nominal_atomic_percent": {"Nb": 2.19, "O": 68.65, "Ta": 9.72, "Ti": 2.19, "Zr": 17.24}, "how_its_cells_were_made": "The learned potential PET-MAD-S 1.6 cooled 6 melts of about 100 atoms (starting temperature 3700 to 4400 K) at 81 to 98 K/ps, with its pressure corrected to DFT's, to 45% of their starting temperature, and then to 300 K in a few ps. VASP, in r²SCAN+rVV10 without spin, then relaxed each glass's atoms and volume at 0 K. Springs kept the hot anions from pairing. So fast a quench leaves more disorder than a real glass has, and the composition may really crystallise or unmix.", "cell": "Number 2 of 6. One cell's values scatter about the glass's.", "atoms_in_the_cell": {"Nb": 2, "O": 68, "Ta": 10, "Ti": 2, "Zr": 17}, "structure": {"method": "A learned potential's quench, last relaxed in r²SCAN+rVV10 by our DFT code.", "cubic_cell_side_angstrom": 10.91, "positions_angstrom": {"Nb": [[7.68, 9.07, 8.3], [6.35, 4.53, 4.05]], "O": [[10.73, 1.42, 4.46], [3.94, 6.12, 7.57], [8.87, 10.21, 7.21], [5.61, 3.2, 10.7], [1.88, 1.98, 0.15], [2.07, 0.01, 8.8], [4.09, 2.13, 2.15], [6.31, 8.26, 0.53], [1.62, 3.29, 6.76], [5.27, 0.77, 4.61], [2.55, 6.75, 10.59], [5.52, 3.53, 7.47], [1.04, 3.66, 3.71], [0.01, 8.34, 9.26], [9.29, 3.34, 1.23], [3.0, 4.19, 1.06], [4.27, 8.17, 5.12], [3.96, 1.03, 10.24], [8.76, 10.61, 1.52], [8.44, 7.86, 9.77], [4.71, 4.99, 3.06], [2.71, 1.69, 4.2], [6.53, 7.33, 8.42], [10.45, 2.84, 9.07], [7.93, 2.17, 9.58], [5.18, 6.24, 10.44], [0.77, 7.24, 1.84], [2.72, 5.33, 5.18], [2.84, 10.67, 1.63], [9.9, 7.45, 4.27], [0.1, 5.72, 6.18], [10.75, 5.51, 8.63], [1.68, 10.61, 6.2], [7.69, 5.77, 1.0], [7.72, 5.7, 3.77], [9.02, 8.07, 1.43], [1.41, 7.94, 6.84], [6.12, 10.0, 8.66], [2.26, 5.57, 2.86], [2.94, 9.99, 4.01], [10.73, 0.52, 10.24], [10.23, 1.69, 6.88], [5.52, 5.99, 5.28], [8.67, 2.0, 3.36], [0.91, 9.57, 0.61], [6.7, 3.59, 2.44], [6.98, 3.06, 5.08], [7.41, 4.84, 9.56], [10.13, 5.28, 2.9], [0.12, 9.85, 3.3], [4.15, 1.21, 7.15], [9.21, 7.71, 7.06], [8.49, 3.76, 7.29], [7.57, 8.29, 3.56], [6.91, 8.71, 6.33], [8.68, 10.72, 4.52], [5.54, 10.43, 2.32], [7.16, 1.44, 6.94], [3.51, 9.47, 10.25], [10.9, 1.69, 2.02], [9.69, 3.65, 5.05], [3.86, 9.06, 7.29], [8.54, 10.27, 9.69], [1.86, 7.75, 4.31], [4.45, 3.39, 5.16], [0.47, 4.62, 0.28], [3.62, 7.8, 2.14], [3.28, 3.66, 9.06]], "Ta": [[10.85, 7.17, 7.79], [9.87, 0.34, 2.96], [1.99, 0.06, 10.63], [2.58, 9.02, 5.8], [5.5, 1.93, 6.05], [10.14, 3.32, 3.19], [7.01, 6.61, 10.3], [1.7, 5.79, 0.98], [3.77, 2.93, 10.66], [4.03, 0.45, 3.06]], "Ti": [[7.16, 3.39, 8.39], [8.91, 6.83, 2.83]], "Zr": [[7.16, 9.37, 1.96], [8.69, 1.84, 5.48], [10.88, 2.68, 0.06], [4.16, 10.67, 8.59], [3.12, 3.58, 3.28], [5.26, 7.39, 6.78], [10.55, 3.98, 7.27], [3.81, 6.59, 3.96], [1.36, 1.57, 5.68], [9.39, 0.99, 8.69], [3.56, 4.33, 7.01], [8.61, 8.85, 5.35], [9.9, 9.18, 10.79], [7.4, 3.75, 0.63], [1.77, 9.0, 2.48], [0.7, 5.99, 4.31], [4.2, 7.85, 0.23]]}}, "density": {"method": "The volume that VASP's r²SCAN+rVV10 gave after the learned potential's quench.", "known_error": "It was 4% from the measured density (root mean square) in 45 oxide glasses and dense films.", "g_per_cm3": 6.05}, "thermal_conductivity": {"method": "Calculated by the harmonic theory of Allen and Feldman, in r²SCAN+rVV10 without spin, by our plane-wave PAW DFT code. That relaxed the cell's atoms again at its volume, to 0.003 eV/Å, and found its force constants by perturbation theory, at 500 eV and Γ. They were interpolated to 4×4×4 wavevectors, with the long-ranged forces of the Born charges. A mode's diffusivity sums its couplings to the others by the heat flux, and we gave that sum's delta function a Gaussian's standard deviation of 1.1 meV, which is four spacings of the lower half of the modes. The modes have Bose–Einstein statistics, and the structure is frozen at every temperature. Anharmonicity, the long free paths of sound waves, any electrons' heat and a film's interfaces are left out.", "known_error": "It usually reads low, and it failed its check on films. For about 55 bulk oxide glasses at room temperature, it gave a median 0.8 of the measured value, and 0.65 to 1.1 for eight in ten. About a quarter of those were measured as diffusivities, which we multiplied by our own heat capacities. For 19 oxide and nitride films the median was 0.8 too, but that range was 0.5 to 1.6, and it predicted the changes between one laboratory's films no better than assuming none. In–Zn and In–Ga–Zn oxides read 0.45 to 0.75, and no oxide of Hf or Zr could be checked. Other temperatures are nearly unchecked, and the cold values can be much lower still, as Si₃N₄'s was at 100 K.", "at_300_k_w_per_m_k": 0.829, "along_x_y_and_z_at_300_k_w_per_m_k": [0.798, 0.873, 0.818], "by_temperature_w_per_m_k": {"100 K": 0.41, "150 K": 0.57, "200 K": 0.686, "250 K": 0.769, "300 K": 0.829, "400 K": 0.906, "500 K": 0.949, "600 K": 0.975}}, "dielectric_response": {"method": "Perturbation theory in r²SCAN+rVV10 by our DFT code, on a shifted 2×2×2 mesh, with the ions' part from the harmonic modes at Γ. One soft mode can dominate that part in a cell.", "known_error": "These weren't themselves checked against measurements. In 356 oxide cells both constants were a median 2% above those of a method in VASP, whose static constant erred by about 25% against measured oxides. That one was 1.6 to 1.8 times too high for five of nine films with much La or Zr, and only 0.4 to 0.6 of the four highest measured constants, those of Nb₂O₅, SrTa₂O₆, LaLuO₃ and a bismuth borate.", "electronic_dielectric_constant": 4.55, "static_dielectric_constant": 21.4, "mean_born_charges_e": {"Nb": 5.8, "O": -2.53, "Ta": 6.01, "Ti": 5.11, "Zr": 5.28}}, "run_times": ["r²SCAN+rVV10 relaxation, perturbation theory with a field and Allen–Feldman sums in our DFT code (99 atoms): 580 s on 16 vCPUs (AMD EPYC)."]}